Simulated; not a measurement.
{"formula": "Pb6(Te2O6)(TeO3)2Br4", "space_group": "C2/m", "property": "Bader charges", "method": {"name": "r²SCAN, with Bader's analysis of the density", "program": "our DFT code", "known_error": "In our tests on over 100 crystals, our DFT code's and VASP's mean charges of an element differed by 0.01 e in the median, and by about 0.3 e at most, in perchlorates, where our DFT code's match a calculation with all the electrons."}, "notes": ["A Bader charge is not an oxidation state: in a salt it's usually smaller, and in an alloy it also counts how the atoms share the space.", "Our own script averages the atoms' charges, and gives any maximum of the density on a bond between two like atoms of a non-metal or metalloid to those atoms.", "The values leave out spin–orbit coupling.", "The remaining notes are on the crystal's structure and ground state.", "The gap in r²SCAN is typically 20 to 30% too narrow, by our tests.", "With spin–orbit coupling a gap in r²SCAN is usually too narrow, so it needn't be nearer the real one than the gap without."], "structure": {"cell": {"a": 17.074, "b": 5.701, "c": 11.133, "beta": 105.06}, "sites": [["Pb", "4i", 0.0253, 0, 0.2002], ["Pb", "4i", 0.2572, 0, 0.208], ["Pb", "4i", 0.3349, 0, 0.6112], ["Te", "4i", 0.1307, 0, 0.5823], ["Te", "4i", 0.3996, 0, 0.9484], ["Br", "4i", 0.182, 0, 0.8989], ["Br", "4i", 0.461, 0, 0.3074], ["O", "4g", 0, 0.287, 0], ["O", "4i", 0.1158, 0, 0.4102], ["O", "8j", 0.1313, 0.2688, 0.184], ["O", "8j", 0.2105, 0.2375, 0.6131]], "relaxed_in": "r²SCAN", "starting_structure": "a measured one from the Crystallography Open Database"}, "values": {"mean_charges_e": {"Pb": 1.43, "Te": 2.28, "Br": -0.71, "O": -1.24}, "mean_basin_volumes_Å3": {"Pb": 22.1, "Te": 19.8, "Br": 35.3, "O": 14.2}}, "ground_state": {"method": "r²SCAN", "program": "our DFT code", "energy_above_hull_meV_per_atom": 0, "magnetic_order": "none"}, "run_times": {"this_property": ["Our DFT code, r²SCAN single point with Bader charges (26 atoms, 100 k-points): 17 s on 16 vCPUs (AMD EPYC)."]}}